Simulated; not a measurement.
{"material": "amorphous C₉₄Si₆ at 2.103 g/cm³", "nominal_atomic_percent": {"C": 94.0, "Si": 6.0}, "how_its_cells_were_made": "Learned potentials (NEPs) cooled 6 melts of about 100 atoms (starting temperature 4600 to 4900 K) at 160 to 680 K/ps, at the stated density. Of several coolings of each, the amorphous one of lowest energy was annealed by the learned potential PET-MAD. The amorphous ones were 5 from NEP89. VASP, in r²SCAN+rVV10 without spin, then relaxed each glass's atoms at 0 K. Springs hindered gas molecules from forming while it was hot. The density is an input. So fast a quench leaves far more dangling bonds than a real film has, and the composition may really crystallise or unmix.", "remarks": ["Some of these results are doubtful; see the notes after them."], "cell": "Number 4 of 5. One cell's values scatter about the glass's.", "atoms_in_the_cell": {"C": 94, "Si": 6}, "structure": {"method": "A learned potential's quench, last relaxed in r²SCAN+rVV10 by our DFT code.", "cubic_cell_side_angstrom": 10.081, "positions_angstrom": {"C": [[0.88, 3.62, 9.4], [4.83, 8.14, 8.34], [8.66, 6.02, 4.59], [9.24, 9.89, 9.44], [3.29, 8.12, 3.79], [4.07, 4.33, 4.95], [5.46, 9.91, 4.06], [2.9, 0.12, 6.73], [0.15, 9.84, 0.37], [0.71, 1.96, 6.13], [4.27, 6.11, 6.93], [0.75, 5.57, 3.71], [1.01, 3.04, 7.02], [3.55, 5.53, 0.48], [4.45, 8.1, 0.57], [0.0, 9.66, 6.35], [5.22, 3.0, 1.26], [0.63, 1.39, 3.7], [0.95, 8.81, 5.78], [4.01, 6.05, 9.33], [3.23, 9.14, 4.73], [1.52, 4.55, 1.39], [9.36, 0.95, 3.76], [8.76, 9.29, 6.42], [7.81, 0.1, 7.03], [3.7, 5.46, 8.04], [6.78, 8.43, 5.94], [2.27, 3.7, 6.79], [7.86, 7.71, 9.27], [8.0, 6.38, 9.59], [9.56, 5.13, 3.99], [5.22, 0.59, 8.39], [3.35, 2.06, 3.32], [4.25, 0.42, 6.21], [7.62, 5.23, 8.89], [5.67, 6.29, 5.06], [1.41, 0.46, 0.31], [0.44, 7.58, 5.16], [4.33, 7.41, 1.74], [2.52, 4.64, 0.4], [1.66, 5.16, 2.63], [2.79, 4.37, 7.98], [2.45, 0.36, 8.01], [6.41, 2.98, 3.53], [6.59, 9.75, 6.62], [8.19, 8.2, 5.77], [5.56, 8.74, 3.27], [6.66, 0.51, 3.86], [0.87, 1.81, 2.29], [7.48, 7.26, 2.46], [4.96, 9.48, 9.0], [6.15, 3.89, 7.9], [0.08, 0.95, 6.77], [2.77, 6.01, 2.74], [2.57, 2.46, 4.47], [8.51, 2.0, 4.05], [0.17, 3.21, 8.3], [6.89, 8.49, 2.83], [5.38, 0.39, 6.96], [8.81, 6.06, 0.68], [5.23, 1.79, 9.1], [8.86, 2.92, 8.64], [2.01, 0.51, 9.16], [4.28, 0.7, 1.02], [7.19, 4.13, 2.9], [3.18, 1.15, 2.09], [0.08, 2.84, 1.88], [7.11, 1.85, 3.95], [8.73, 7.21, 1.71], [3.01, 3.53, 5.44], [8.92, 9.87, 3.08], [2.49, 7.02, 3.71], [4.43, 8.08, 2.97], [6.81, 5.04, 7.83], [4.46, 7.36, 9.42], [3.69, 6.18, 1.7], [5.62, 2.9, 8.41], [9.1, 7.23, 5.2], [2.29, 9.32, 5.78], [0.35, 3.86, 0.78], [8.36, 8.83, 9.38], [9.21, 4.72, 0.5], [4.32, 10.0, 4.87], [1.32, 1.87, 4.77], [1.91, 1.07, 1.55], [5.8, 7.45, 5.93], [1.23, 6.75, 4.32], [4.9, 7.39, 7.08], [2.15, 4.12, 9.23], [4.63, 5.49, 5.58], [8.28, 3.98, 9.63], [4.87, 1.86, 0.44], [4.56, 9.52, 0.32], [7.56, 9.67, 3.19]], "Si": [[6.84, 3.78, 1.03], [8.98, 3.57, 3.23], [4.68, 3.29, 3.21], [7.0, 5.87, 3.73], [9.68, 8.75, 1.83], [8.85, 1.18, 8.12]]}}, "density": {"method": "It's an input.", "g_per_cm3": 2.1}, "pressure": {"method": "The static pressure at that density, in r²SCAN+rVV10 by our DFT code.", "known_error": "It was within 1.5 GPa of VASP's in 19 films. It depends on the quench, and isn't a prediction of a deposited film's stress.", "gpa": 0.2}, "thermal_conductivity": {"method": "Calculated by the harmonic theory of Allen and Feldman, in r²SCAN+rVV10 without spin, by our plane-wave PAW DFT code. That relaxed the cell's atoms again at its volume, to 0.003 eV/Å, and found its force constants by perturbation theory, at 500 eV and the k-point (¼, ¼, ¼). They were interpolated to 4×4×4 wavevectors. The long-ranged forces of the Born charges are left out in this cell, where the filled and empty levels at that k-point, which may be a defect's, lie within 0.5 eV, and the levels there are smeared by 0.05 eV. A mode's diffusivity sums its couplings to the others by the heat flux, and we gave that sum's delta function a Gaussian's standard deviation of 2.5 meV, which is four spacings of the lower half of the modes. The modes have Bose–Einstein statistics, and the structure is frozen at every temperature. Anharmonicity, the long free paths of sound waves, any electrons' heat and a film's interfaces are left out.", "known_error": "It failed its check, and can read far too low. For 17 films of silicon nitride, silicon and carbon at room temperature, it gave a median 0.7 of the measured value, and 0.4 to 1.0 for eight in ten. It told them apart no better than one constant does. Hydrogenated silicon came out at a third of the measured value, and a bulk diamond-like carbon at under a tenth. Three carbon films read 0.8 to 1.5 at room temperature, and 0.4 to 0.9 at 100 K.", "cautions": ["Some of these results are doubtful; see the notes after them."], "at_300_k_w_per_m_k": 1.49, "along_x_y_and_z_at_300_k_w_per_m_k": [1.43, 1.42, 1.62], "by_temperature_w_per_m_k": {"100 K": 0.431, "150 K": 0.752, "200 K": 1.04, "250 K": 1.29, "300 K": 1.49, "400 K": 1.79, "500 K": 1.98, "600 K": 2.12}, "notes_on_the_results": {"cautions": ["In this cell, halving or doubling the Gaussian changes the value at 100 K by 10%."]}}, "notes_on_the_results": {"remarks": ["1 of the 6 melts ended with crystallites or stacked layers, and is left out."]}, "run_times": ["r²SCAN+rVV10 relaxation, perturbation theory and Allen–Feldman sums in our DFT code (100 atoms): 398 s on 16 vCPUs (AMD EPYC)."]}